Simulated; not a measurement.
{"formula": "Zr2NbSi2", "space_group": "P4/mbm", "property": "orbital make-up of the electronic states", "method": {"name": "r²SCAN, with Löwdin's projections of the states", "program": "our DFT code", "known_error": "In our tests on 61 crystals, our DFT code and VASP agreed within 0.05 eV on a centre and 1 point on a share nine times in ten, but another choice of orbitals often changes a share by 10 to 60% of itself, and typically moves a centre by 0.1 eV, or by 0.3 for an early metal's d and 0.7 for a metal's p."}, "notes": ["Our DFT code projects the states on free atoms' orbitals, made orthogonal by Löwdin's method, and our own script averages over energy, so counts and shares are approximate.", "A shell's centre is the mean energy of the middle 80% of its filled states, over all its element's atoms, and its marks are the means around their 10% and 90% points. Its count includes its share of the bonds, so a formally empty shell has one too.", "Energies are from the Fermi level, and states are counted down to −17 eV. A shell may have gaps between its marks, so its centre is a mean and needn't be a level. Weight in a distant band can pull a mark far out, and the centre too.", "Densities of states are of both spins, and are converged to about 5%, except beside narrow peaks and in dips. Those at the Fermi level are averaged over about 0.1 eV, so beside a steep edge they take in its tail.", "The rest of the states lies in shells that aren't named, such as most elements' outer s, or in no orbital, as between the atoms. Most metals' empty p shells aren't projected on, so their neighbours' counts and shares take in part of that weight."], "structure": {"cell": {"a": 6.882, "c": 3.748}, "sites": [["Zr", "4g", 0.1756, 0.6756, 0], ["Nb", "2b", 0, 0, 0.5], ["Si", "4h", 0.3756, 0.8756, 0.5]], "relaxed_in": "r²SCAN", "starting_structure": "a calculated one from the Open Quantum Materials Database"}, "values": {"filled_shells": {"Zr 4d": {"electrons_per_atom": 3.2, "centre_eV": -2.1, "lower_mark_eV": -5.9, "upper_mark_eV": -0.5}, "Nb 4d": {"electrons_per_atom": 4.3, "centre_eV": -1.59, "lower_mark_eV": -4.5, "upper_mark_eV": -0.4}, "Si 3p": {"electrons_per_atom": 2.9, "centre_eV": -3.14, "lower_mark_eV": -5.8, "upper_mark_eV": -1.4}}, "states_at_the_fermi_level_per_eV_per_atom": 0.36, "mean_states_per_eV_per_atom_in_ranges_from_the_fermi_level": {"−1.5 to 0 eV": 0.84, "−0.3 to 0 eV": 0.49, "0 to 0.3 eV": 0.36, "0 to 1.5 eV": 0.42}, "shares_at_the_fermi_level_percent": {"Zr 4d": 46, "Nb 4d": 36, "Si 3p": 7, "the rest": 11}, "states_at_the_fermi_level_per_eV_per_atom_of_its_element": {"Zr 4d": 0.41, "Nb 4d": 0.65, "Si 3p": 0.068}}, "ground_state": {"method": "r²SCAN", "program": "our DFT code", "energy_above_hull_meV_per_atom": 0, "magnetic_order": "none"}, "notes_on_the_results": {"notes": ["Within 1.5 eV of the Fermi level the density of states, per eV and atom and averaged over about 0.1 eV, is highest (1.39) at −1.25 eV. It stays above half of that from −1.63 to −1.07 eV, which reaches beyond those 1.5 eV. Within 1.5 eV of the Fermi level it is lowest (0.27) at +0.55 eV."]}, "run_times": {"this_property": ["Our DFT code, r²SCAN single point with density of states (10 atoms, 250 k-points, 1,800-point k-mesh for the density of states): 22 s on 16 vCPUs (AMD EPYC)."]}}